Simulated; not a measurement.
{"formula": "Co2Se2ICl", "space_group": "Pmm2", "property": "a calculation that gave no result", "of": {"calculation": "the phonons' Boltzmann equation", "settings": {"functional": "r2SCAN", "temperature": 300, "grain": 100}}, "method": {"name": "the phonons' Boltzmann equation, for the crystal as relaxed in r²SCAN+rVV10", "program": "dft"}, "notes": ["The remaining notes are on the crystal's structure and ground state.", "Without a U, r²SCAN+rVV10 can turn an insulating oxide or halide with moments into a metal."], "caution": "The crystal's structure or ground state is in some doubt; see the notes after the results.", "structure": {"cell": {"a": 3.504, "b": 4.698, "c": 7.807}, "sites": [["Co", "1a", 0, 0, 0], ["Co", "1d", 0.5, 0.5, 0.2663], ["Se", "1b", 0, 0.5, 0.0653], ["Se", "1c", 0.5, 0, 0.2004], ["I", "1b", 0, 0.5, 0.5024], ["Cl", "1c", 0.5, 0, 0.8066]], "relaxed_in": "r²SCAN+rVV10", "starting_structure": "a calculated one, made by putting other elements into a structure from the Materials Project or the Crystallography Open Database and relaxing it with the learned potential PET-OMat"}, "ground_state": {"method": "r²SCAN+rVV10", "program": "dft", "energy_above_hull_meV_per_atom": 107, "magnetic_order": "antiferromagnetic", "kind_of_order_is_decided_in_this_method": false}, "notes_on_the_results": {"notes": ["The conductivity isn't settled, since in 2 of the first 2 pairs of displaced supercells the electrons settled with other magnetic moments than the crystal's at rest. The supercells have other k-points and another smearing than the ground state, which can change a metal's moments too.", "The remaining notes are on the crystal's structure and ground state.", "The magnetic order is undecided, since the lowest states are too close to rank with confidence. DFT often gives a metal weak moments that the real one lacks, so this one's may not be real."]}, "run_times": {"this_calculation": ["Drawing of randomly displaced supercells: 1 s on 4 vCPUs (AMD EPYC).", "r²SCAN+rVV10 single point, 4 runs (spin-polarised): from 1.8 min (72 atoms, 18 k-points) to 84 min (120 atoms, 12 k-points) on 16 vCPUs, summing to 2.0 h.", "Together these used 33 vCPU-hours."]}}